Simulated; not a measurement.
{"formula": "Co2N", "space_group": "Cmmm", "property": "relaxed structure and formation energy", "method": {"name": "r²SCAN", "program": "dft", "known_error": "On magnetic metals in our tests, it missed measured formation enthalpies by 0.08 eV per atom and volumes by 2% on average. Its competing phases and elements may have used any of our builds. Put on one zero, their energies agreed within 0.13 meV per atom in nine of ten, but about one magnetic run in fifty ended in another state."}, "notes": ["A learned potential took the relaxation's first steps, and DFT finished it. No distortion of lower symmetry was looked for, except any that an order of spins or orbitals brings, so the crystal may be unstable against one.", "The hull is built from a list of measured and predicted phases of these elements, in the same method. Most of those were relaxed by a learned potential and then loosely by DFT, which in a few left the potential's cell as it was.", "In our tests the cohesive energies of 22 transition metals missed by 0.4 eV per atom on average, and a compound carries its elements' errors in proportion.", "A label such as Co1 counts that element's sites, in the structure's order.", "A real form can lie above another if it is made at high pressure or temperature. DFT can also misrank two forms, as r²SCAN puts rutile above anatase, and hcp Co above bcc.", "r²SCAN can give a metal moments that are too large, or that the real one lacks, and can choose the wrong order.", "r²SCAN puts the magnetic metals Cr, Fe and Co too low in energy beside many of their compounds, so this crystal's energy above the hull may be too high."], "caution": "Some of these results are doubtful; see the notes after them.", "structure": {"cell": {"a": 6.13, "b": 6.546, "c": 2.795}, "sites": [["Co", "4g", 0.2942, 0, 0], ["Co", "4j", 0, 0.2135, 0.5], ["N", "2a", 0, 0, 0], ["N", "2c", 0.5, 0, 0.5]], "relaxed_in": "r²SCAN", "before_relaxation": {"source": "a calculated one from the Open Quantum Materials Database", "space_group": "P4_2/mnm", "cell": {"a": 4.414, "c": 2.832}, "sites": [["Co", "4f", 0.2989, 0.2989, 0], ["N", "2a", 0, 0, 0]]}}, "values": {"formation_energy_eV_per_atom": 0.198, "energy_above_hull_meV_per_atom": 204, "cohesive_energy_eV_per_atom": 4.55, "band_gap_eV": 0.0, "states_at_fermi_level_per_eV_per_atom": 0.28, "unenhanced_sommerfeld_coefficient_mJ_per_K2_per_mol_of_atoms": 0.67, "density_g_per_cm3": 7.81, "volume_Å3_per_atom": 9.35, "magnetic_order": "antiferromagnetic", "kind_of_order_is_decided_in_this_method": true, "net_moment_μB_per_formula_unit": 0.0, "dimensions_of_bonding": 3, "is_polar": false, "nearest_neighbours_Å": {"Co–N": 1.8}, "neighbours": {"Co1": "3 N (1 at 1.80 and 2 at 1.88 Å) and 11 Co at 2.52 to 2.80 Å", "Co2": "3 N (1 at 1.88 and 2 at 1.98 Å) and 11 Co (4 at 2.66, 4 at 2.68 and 3 at 2.80 Å)", "N1": "6 Co (2 at 1.80 and 4 at 1.98 Å) [NCo₆ octahedron]", "N2": "6 Co at 1.88 Å [NCo₆ octahedron, angles 84 to 96°]"}, "lowest_mixture_of_other_formulas": [{"formula": "Co", "share_of_atoms": 0.667}, {"formula": "N2", "space_group": "Pa-3", "share_of_atoms": 0.333, "formation_energy_eV_per_atom": -0.016, "structure_is_from": "the Materials Project"}], "energy_above_that_mixture_meV_per_atom": 204}, "measured": ["Measured at an unlisted temperature, in space group Pnnm: a = 4.344 Å, b = 4.606 Å and c = 2.853 Å (Chemistry and Industry (London), page 1004, 1951; COD 1528414). The relaxed volume is 1.8% smaller. The relaxed crystal has another symmetry than the measured one: its cell's shape differs by strains of up to 5.1%, and its atoms are displaced by up to 0.21 Å.", "Measured on Co2N (Pnnm): density 7.66 g/cm³ (X-ray density).", "Measured on Co2N (Pnnm): volume 9.52 Å³/atom (diffraction)."], "notes_on_the_results": {"notes": ["The states at the Fermi level are averaged over about 0.1 eV. Its bands overlap so little that this average may be what gives it most of them, so they and the Sommerfeld coefficient are only rough.", "The crystal's relaxation began in space group P4_2/mnm with 6 atoms in the primitive cell, and didn't keep that symmetry.", "Through its 3 N, each Co shares an edge with 1 Co, and corners with 13 Co (Co–N–Co 90 to 180°).", "The formation energy is relative to ferromagnetic fcc Co (lower in r²SCAN than its usual form) and N₂ molecules.", "Another structure of this formula, a measured one (COD 1528414) in space group Pnnm, lies 7 meV per atom below the crystal. That structure has a formation energy of 0.192 eV per atom and 9.2 Å³ per atom, and is listed with 6 atoms in its primitive cell. On its own mesh of k-points, that structure's gap is zero in r²SCAN (a full calculation may find another magnetic order, and a gap that differs by about 1 eV).", "It has no gap, as the valence and conduction bands overlap, by at least 0.17 eV."]}, "run_times": {"relaxation_and_ground_state": ["The learned potential PET-OMat, first guess at the structure, which DFT may not use (6 atoms): 15 s on 4 vCPUs (Intel Xeon).", "r²SCAN single point, 27 runs: from 6 s (6 atoms, 160 k-points, spin-polarised) to 40 s (6 atoms, 1,536 k-points, spin-polarised) on 4 vCPUs (AMD EPYC), summing to 7.7 min.", "r²SCAN single point, 4 runs (12 atoms, spin-polarised): from 10 s to 12 s (both of those: 768 k-points) on 16 vCPUs (AMD EPYC), summing to 44 s.", "r²SCAN relaxation, 2 runs (6 atoms, 648 k-points, spin-polarised): 24 s (6 steps) and 25 s (7 steps) on 4 vCPUs (AMD EPYC).", "r²SCAN relaxation, 3 runs (spin-polarised): from 13 s (12 atoms, 7×7×7 k-mesh, 8 steps) to 27 s (6 atoms, 648 k-points, 10 steps) on 16 vCPUs (AMD EPYC), summing to 58 s.", "r²SCAN single point, 5 runs (6 atoms, spin-polarised, light settings): from 34 s (648 k-points) to 1.7 min (720 k-points) on 4 vCPUs (AMD EPYC), summing to 4.7 min.", "r²SCAN single point with band energies, 3 runs (6 atoms, 1,536 k-points, spin-polarised): from 15 s (bands at 598 k-points) to 25 s (bands at 1,012 k-points) on 16 vCPUs (AMD EPYC), summing to 64 s.", "r²SCAN single point with band energies (6 atoms, 1,536 k-points, bands at 23 k-points, spin-polarised): 53 s on 4 vCPUs (AMD EPYC).", "Together these used 1.7 vCPU-hours."]}}